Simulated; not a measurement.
{"formula": "SrCaMg2In4", "space_group": "R-3m", "property": "optical response and colour of a metal", "method": {"name": "r²SCAN", "program": "dft", "known_error": "In our tests on 21 metals, its reflectance near 633 nm missed the measured one by 4 percentage points in the median, but by 19 to 28 in copper, TiN and AuAl₂, and in an earlier test by 38 in VN."}, "notes": ["The spectrum is that of independent particles, without local fields or spin–orbit coupling. The free electrons' damping isn't calculated, but taken as 0.1 eV. The transitions between bands are smeared by 0.1 eV, and their lifetimes, which would smooth peaks and dips, are left out.", "A reflectance is a flat surface's at normal incidence, and the colour is that of its mirror reflection in daylight. They and ε are means over polarisations. The film is free-standing and has that mean ε, and the sunlight is AM1.5G. The sphere is far smaller than the wavelength, and a value for a range is a mean over photon energy. The dip is the lowest clear local minimum from 390 to 750 nm, and its place is only rough.", "The lowest plasmon is taken as the first energy at which ε₁ rises through zero with an ε₂ under 2, or under 5 if that zero is sharp. The strongest peak of energy loss can lie far higher. Over 8 eV ε₁ often grazes zero, so the plasmon can be many eV wide, and another zero could have counted. Its energy hasn't been tested against measurement."], "caution": "The crystal's structure or ground state is in some doubt; see the notes after the results.", "values": {"unscreened_plasma_energy_of_free_electrons_eV": 3.85, "least_unscreened_plasma_energy_over_polarisations_eV": 3.77, "polarisation_of_plasmon_and_onset": "none, as they are those of the mean ε", "lowest_plasmon_eV": 10.87, "interband_onset_eV": null, "reflectance_percent": {"450 nm": 67, "550 nm": 66, "633 nm": 61, "650 nm": 61}, "permittivity_at_633_nm": {"ε1": -5.0, "ε2": 25}, "dip_in_reflectance": {"wavelength_nm": 660, "reflectance_percent": 61}, "interband_ε2": {"0.5 eV": 41, "0.75 eV": 30, "1 eV": 49, "1.25 eV": 46, "1.5 eV": 32, "2 eV": 25, "3 eV": 8.7, "5 eV": 3.7}, "plasmonic_quality_−ε1/ε2_at_633_nm": 0.2, "colour_CIELAB": {"L*": 84, "a*": -2, "b*": -1, "C*": 3}, "sunlight_absorbed_by_an_opaque_piece_percent": 35, "daylight_through_a_10_nm_film_percent": 18, "width_of_hyperbolic_range_eV": 0.0, "absorption_of_a_small_sphere_in_water_um2_per_um3": {"400 to 700 nm": 16, "700 to 1350 nm": 3.9}, "mean_interband_ε2_from_800_to_2500_nm": 40}, "structure": {"cell": {"a": 4.917, "c": 32.425}, "sites": [["Sr", "3a", 0, 0, 0], ["Ca", "3b", 0, 0, 0.5], ["Mg", "6c", 0, 0, 0.2394], ["In", "6c", 0, 0, 0.1169], ["In", "6c", 0, 0, 0.3962]], "relaxed_in": "r²SCAN", "starting_structure": "a calculated one from the Alexandria database"}, "ground_state": {"method": "r²SCAN", "program": "dft", "energy_above_hull_meV_per_atom": 87, "magnetic_order": "none"}, "notes_on_the_results": {"notes": ["The free electrons' plasma energy is 3.85 eV (3.9 across c and 3.8 along c). The mean ε₁ first rises through zero at 0.69 eV, but with an ε₂ of 35 that is too damped to count as a plasmon. The lowest zero that is sharp, or has little loss, is the plasmon at 10.87 eV.", "Up to 8 eV, the mean ε₂ of the transitions between bands has a local peak of 53 at 1.1 eV. It is already over 1 at 0.3 eV, the lowest energy that is looked at, so no onset is given. A clear window, in which it stays under 1 just above the plasmon, is looked for only where the plasmon lies under 5 eV.", "At 633 nm, depending on the polarisation, it reflects 62% across c and 59% along c, a contrast of 3 points.", "The absorption of a small sphere of it in water has no strong, clear peak between 0.5 and 5 eV, but rises to 141 μm² per μm³ by 5 eV. The sphere's plasmon needs ε₁ near −3.5 and a small ε₂.", "From 1.12 eV to 1.18 eV, ε₁ is negative for one polarisation and positive for another. But to count as hyperbolic it has to be larger in size than ε₂ in both, and no such range is 0.05 eV wide. Within that stretch it comes nearest at 1.14 eV, where ε is 3.1 + 53i across c and −2.7 + 52i along c.", "The remaining notes are on the crystal's structure and ground state.", "The crystal's relaxation moved far from the starting structure."]}, "run_times": {"this_property": ["r²SCAN single point with independent-particle optics (8 atoms, 338 k-points, 169-point k-mesh for the optics, 119 bands, k·p interpolation between the k-points): 81 s on 4 vCPUs (AMD EPYC)."]}}